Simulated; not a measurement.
{"fragment": "HCOO", "formula": "CHO2", "covered_by": "(EtCp)*, 3 in the cell, or 1.6 a nm²", "abbreviations": {"EtCp": "ethylcyclopentadienyl, C7H9"}, "face": "Ir(211)", "about": "Part of a network of reactions for the thermal atomic layer deposition of Ir on itself. The slab was cut from the crystal at rev-vdW-DF2's lattice (a = 3.859 Å), and is 8.5 Å thick, with its lowest 50% of atoms held. It has (111) terraces three atoms wide, between (100) steps. In rev-vdW-DF2's tests of this slab with Cl, CO and an adatom, a finer k-mesh than the energies' moved an energy of adsorption by up to 0.008 eV (0.4%), a wider cell (where the site was the same) by 0.009 eV (0.5%), and more held layers by 0.02 eV (1.2%), where the percentages are of those energies' mean size.", "method": "Plane-wave PAW DFT in our DFT code. rev-vdW-DF2 made the structures and vibrations, from starts that learned potentials proposed, and r²SCAN+rVV10, optB88-vdW and RPBE are single points on those structures. optB88-vdW is close kin to rev-vdW-DF2, so their agreement shows little. RPBE has no dispersion, so it binds large fragments too weakly, to the slab and to each other. A star marks what is adsorbed. Energies are electronic, with no zero-point energy unless they say so. PET-MAD ran with D3 dispersion. The slab is Ir120, with its lowest 60 atoms held, in a cell of 1.82 nm² by 27.5 Å, with a dipole correction. Its k-mesh is 2×2 shifted for structures and 2×2 shifted for energies, which are extrapolated from a Gaussian smearing of 0.2 eV. Each energy had a search for lower electronic states. rev-vdW-DF2's also tested for a magnet, and the other methods have spin only where it found one. In a bond or a structure the slab's atoms are marked (s) and the layer's (l), and z is from the slab's highest atom under the layer alone. Atoms count as bonded within 1.22 times the sum of their covalent radii plus 0.1 Å, and hollows of different stacking aren't told apart. Wavenumbers are with the slab held still, so by the reduced mass the stretch of a bond to one of its atoms is too low, by up to about half where that atom is much the lighter. The layer is held still too, so the stretch of a heavy atom's bond to one of its light atoms can be several times too low. The layer's copies are spectators, and whatever the equation names is added to them. Every structure has that same count, which stay whole on the slab but are arranged anew, and its energy is taken against the layer alone, as its own search arranged it, which needn't be the lowest way. What is added can squeeze the spectators into the rest of a small cell, which can cost more than on a wide face at this coverage. Only a metal atom that is added, bare or in a complex, may bond to spectators, and not if one of its ligands is their like. Any other bond to one counts as another species, and so as another step. Whether such a layer would form, or last at a process's temperature, isn't tested here.", "the_layer_alone_in_rev-vdW-DF2": {"copies_by_their_bonds": {"C to 1 Ir (×5)": 2, "C to 1 Ir (×4)": 1}}, "known_errors": ["Against 9 binding energies of H, O and small molecules on Ru, Rh and Ir, derived from measurements, the mean absolute error was 0.33 eV (29% of the mean size) in rev-vdW-DF2, 0.49 (43%) in r²SCAN+rVV10, 0.33 (29%) in optB88-vdW and 0.29 (25%) in RPBE. In rev-vdW-DF2, all of them were too strong. RPBE's error is mostly that of NH₃ and two alkanes, which it binds too weakly or not at all. In rev-vdW-DF2, 7 differences between them of over 0.2 eV (0.61 on average) were 25% off, and 100% had the right sign. So rev-vdW-DF2 missed our pass mark (0.2 eV and 25%, with differences under 50% off and 85% right in sign). Trends between faces are barely tested. No measured case had a halogen, a precursor or a large ligand, or was on Mo or a compound.", "That check is of clean faces. Among spectators only two values were checked, water's binding among O on Ru and CO's barrier to burning among O on Rh (with 0.44 of a layer, against the measured 0.5), and the mean absolute error was 0.18 eV (20% of the mean size) in rev-vdW-DF2, 0.33 (37%) in r²SCAN+rVV10, 0.18 (21%) in optB88-vdW and 0.27 (30%) in RPBE. These are too few for a pass.", "A lower arrangement may exist. A fragment that is no step's reactant has seldom had such a start.", "Of 161 random states and tops on covered faces, a search twice as long from another seed found one lower by over 0.1 eV for 29 (18%), by 1.12 eV at most, and only a higher one for 25. It found one for 1 of the 2 that had none.", "In 14 random cases with no spin in the narrower cells, VASP's r²SCAN+rVV10 gave the saddles' heights over their two ends within 0.008 eV of this program's on average (1.0% of their mean size), and 0.04 eV at worst."], "search": "The learned potential PET-MAD relaxed 66 starts, and then 32 changes to the lowest. Some were set aside, as it bonded to a spectator (2 starts); it broke up (2 starts); a spectator broke up (1 start). Another learned potential relaxed the lowest again. DFT relaxed 4 of the proposed structures.", "reaction": "2 H2O(g) + CH4(g) → HCOO* + 3.5 H2(g)", "its_energy_eV": {"covered": {"rev-vdW-DF2": 0.44, "r²SCAN+rVV10": 0.48, "optB88-vdW": 0.31, "RPBE": 1.28, "range": "0.97 eV, 155% of their mean size (0.17 eV without RPBE)", "signs": "agree"}, "clean": {"rev-vdW-DF2": 0.42, "r²SCAN+rVV10": 0.46, "optB88-vdW": 0.32, "RPBE": 1.18}}, "rise_from_the_clean_face_eV": {"rev-vdW-DF2": 0.02, "r²SCAN+rVV10": 0.02, "optB88-vdW": -0.01, "RPBE": 0.1, "range": "0.11 eV, of values near zero (0.03 eV without RPBE)", "signs": "too near zero to tell"}, "in_rev-vdW-DF2": {"bonded": "O to 1 Ir (×2)", "bonded_on_the_clean_face": "O to 1 Ir (×2)", "bonds_to_the_slab_Å": {"O1–Ir(s)": [2.09], "O4–Ir(s)": [2.09]}, "own_bonds_Å": {"O1–C2": 1.27, "C2–H3": 1.1, "C2–O4": 1.27}, "bader_charge_e": -0.57, "bader_charges_e": {"O1": -1.1, "C2": 1.55, "H3": 0.07, "O4": -1.09}, "work_function_eV": {"the_layer_alone": 4.12, "with_it": 4.0}, "wavenumbers_cm-1": "69 132 146 328 336 374 744 934 1277 1328 1488 2958", "to_the_nearest_spectators_Å": ["C2–H(l) 2.74", "O1–H(l) 2.74", "O4–H(l) 3.65"], "structure_Å": "O1 0.00 0.00 1.99; C2 -0.12 1.14 2.54; H3 0.04 1.17 3.64; O4 -0.41 2.24 1.99; Ir(s) -0.21 -0.26 -0.07; Ir(s) -0.77 2.43 -0.06; H(l) -2.50 -0.22 2.73; H(l) -1.15 -2.47 2.19; H(l) 2.51 4.43 1.86"}, "notes": ["Some of the clean face's values are from a cell of another width."], "run_times": ["a search for a fragment's layers with the learned potential PET-MAD (280 atoms): 9,107 s on 16 vCPUs (Intel Xeon).", "anneals by molecular dynamics, and relaxations with a learned potential, and not DFT (168 atoms): 125 s on one shared H100.", "relaxations with a learned potential, and not DFT, 2 runs (168 to 172 atoms): 2 s each on one shared H100.", "rev-vdW-DF2 relaxation of a slab in our DFT code, 8 runs (168 to 172 atoms): 446 to 1,137 s each on 16 vCPUs (AMD EPYC, Intel Xeon).", "rev-vdW-DF2 single point on a slab in our DFT code, with a search for lower electronic states, 4 runs (168 to 172 atoms): 88 to 1,377 s each on 16 vCPUs (AMD EPYC, Intel Xeon).", "a search for a fragment's poses with the learned potential PET-MAD (124 atoms): 633 s on 16 vCPUs (AMD EPYC).", "a search for a fragment's poses among spectators with the learned potential PET-MAD (172 atoms): 1,132 s on 16 vCPUs (Intel Xeon).", "r²SCAN+rVV10 single point on a slab in our DFT code, with a search for lower electronic states, 2 runs (168 to 172 atoms): 366 to 448 s each on 16 vCPUs (AMD EPYC).", "optB88-vdW single point on a slab in our DFT code, with a search for lower electronic states, 2 runs (168 to 172 atoms): 110 to 255 s each on 16 vCPUs (AMD EPYC, Intel Xeon).", "RPBE single point on a slab in our DFT code, with a search for lower electronic states, 2 runs (168 to 172 atoms): 92 to 138 s each on 16 vCPUs (AMD EPYC, Intel Xeon).", "rev-vdW-DF2 force constants of an adsorbate by finite differences in our DFT code (172 atoms): 1,163 s on 16 vCPUs (AMD EPYC)."]}